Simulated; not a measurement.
{"formula": "Fe5Ni", "space_group": "Cmmm", "property": "Bader charges", "method": {"name": "r²SCAN, with Bader's analysis of the density", "program": "our DFT code", "known_error": "In our tests on over 100 crystals, our DFT code's and VASP's mean charges of an element differed by 0.01 e in the median, and by about 0.3 e at most, in perchlorates, where our DFT code's match a calculation with all the electrons."}, "notes": ["Sites are numbered by element in the order of the structure's list, and are given only where an element's atoms differ by 0.05 e or more.", "A Bader charge is not an oxidation state: in a salt it's usually smaller, and in an alloy it also counts how the atoms share the space.", "Our own script averages the atoms' charges, and gives any maximum of the density on a bond between two like atoms of a non-metal or metalloid to those atoms.", "Electrons between the atoms, as in an electride, count as an atom's unless the density has a maximum there.", "The remaining notes are on the crystal's structure and ground state.", "r²SCAN puts the magnetic metals Cr, Fe and Co too low in energy beside many of their compounds, so one that has been made can seem unstable, most of all where that element is among its competing phases.", "r²SCAN can give a metal moments that are too large, or that the real one lacks, and can choose the wrong order."], "structure": {"cell": {"a": 2.873, "b": 12.098, "c": 4.013}, "sites": [["Fe", "2a", 0, 0, 0], ["Fe", "4i", 0, 0.3334, 0], ["Fe", "4j", 0, 0.1662, 0.5], ["Ni", "2c", 0.5, 0, 0.5]], "relaxed_in": "r²SCAN", "starting_structure": "a calculated one from the Alexandria database"}, "values": {"mean_charges_e": {"Fe": 0.08, "Ni": -0.42}, "charges_of_unlike_sites_e": {"Fe1": 0.21, "Fe2": 0.0, "Fe3": 0.1}, "mean_basin_volumes_Å3": {"Fe": 11.5, "Ni": 12.4}}, "ground_state": {"method": "r²SCAN", "program": "our DFT code", "energy_above_hull_meV_per_atom": 8, "magnetic_order": "ferromagnetic"}, "run_times": {"this_property": ["Our DFT code, r²SCAN single point with Bader charges (6 atoms, 1,296 k-points, spin-polarised): 87 s on 4 vCPUs (AMD EPYC)."]}}